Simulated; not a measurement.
{"formula": "C26H6F4N4S4", "space_group": "P-1", "property": "effective masses", "method": {"name": "r²SCAN+rVV10 without spin–orbit coupling or phonons, as the bare bands' conductivity masses, averaged over each edge's carriers at 300 K", "program": "The DFT code and BoltzTraP2 26.3.1"}, "notes": ["A carrier's mass is the harmonic mean over directions.", "The distance to the next band is the least at one k-point, among the states within 0.1 eV of the edge.", "A density-of-states mass gives the effective density of states at 300 K, and can lie under the conductivity mass where a band isn't parabolic.", "Values are capped at 50 mₑ. A heavier mass is only rough, and the interpolation's noise can make it far too light.", "Coordinates of k are in the reciprocal axes of the conventional cell."], "caution": "Some of these results are doubtful; see the notes after them.", "values": {"electron_mass_mₑ": 1.7, "electron_masses_by_direction_mₑ": {"along a": 0.59, "at 14° from [011]": 12, "at 9° from [01−1]": "over 50"}, "electron_density_of_states_mass_mₑ": 4.6, "effective_density_of_conduction_states_at_300_K_per_cm3": 2.5e+20, "conduction_bottom_at": "zone-boundary point k = (0.5, 0, 0)", "distance_to_the_next_conduction_band_eV": 2.1, "hole_mass_mₑ": 9.3, "hole_masses_by_direction_mₑ": {"at 8° from a": 4.2, "at 19° from the normal to the ab plane": 13, "at 18° from b": "over 50"}, "hole_density_of_states_mass_mₑ": 7.0, "effective_density_of_valence_states_at_300_K_per_cm3": 4.6e+20, "valence_top_at": "zone-boundary point k = (0.5, 0, −0.5)", "distance_to_the_next_valence_band_eV": 0.21}, "structure": {"cell": {"a": 7.628, "b": 7.768, "c": 9.337, "alpha": 99.32, "beta": 100.78, "gamma": 94.98}, "sites": [["C", "2i", 0.0256, 0.0551, 0.3708], ["C", "2i", 0.0358, 0.8348, 0.526], ["C", "2i", 0.0656, 0.8832, 0.3907], ["C", "2i", 0.1317, 0.7718, 0.2858], ["C", "2i", 0.1609, 0.8157, 0.1501], ["C", "2i", 0.1843, 0.6052, 0.3044], ["C", "2i", 0.2605, 0.4064, 0.9074], ["C", "2i", 0.2826, 0.2418, 0.9391], ["C", "2i", 0.3486, 0.1395, 0.8267], ["C", "2i", 0.3747, 0.2277, 0.7116], ["C", "2i", 0.4387, 0.1265, 0.5964], ["C", "2i", 0.4645, 0.9556, 0.6307], ["C", "2i", 0.4738, 0.1699, 0.4637], ["H", "2i", 0.2145, 0.5141, 0.9733], ["H", "2i", 0.2513, 0.199, 0.0369], ["H", "2i", 0.4513, 0.2976, 0.4361], ["N", "2i", 0.1906, 0.8384, 0.0369], ["N", "2i", 0.237, 0.4703, 0.3094], ["S", "2i", 0.3193, 0.4384, 0.7437], ["S", "2i", 0.4049, 0.9266, 0.7979], ["F", "2i", 0.0481, 0.1085, 0.2473], ["F", "2i", 0.0695, 0.6769, 0.5519]], "relaxed_in": "r²SCAN+rVV10", "starting_structure": "a measured one from the Crystallography Open Database"}, "ground_state": {"method": "r²SCAN+rVV10", "program": "dft", "energy_above_hull_meV_per_atom": 400, "magnetic_order": "none"}, "notes_on_the_results": {"notes": ["Electrons, whose edge lies at the zone-boundary point k = (0.5, 0, 0): 0.59 mₑ along a, 11.8 at 14° from [011] and 140 at 9° from [01−1], with a harmonic mean of 1.67. Their density-of-states mass, with all bands and valleys, is 4.61 mₑ. At the edge's own wavevector, the next band lies 2.23 eV higher. Among the states within 0.1 eV of the edge, that vertical distance falls to about 2.10 eV.", "Holes, whose edge lies at the zone-boundary point k = (0.5, 0, −0.5): 4.23 mₑ at 8° from a, 13.4 at 19° from the normal to the ab plane and 79 at 18° from b, with a harmonic mean of 9.28. Their density-of-states mass, with all bands and valleys, is 6.99 mₑ. At the edge's own wavevector, the next band lies 0.34 eV lower. Among the states within 0.1 eV of the edge, that vertical distance falls to about 0.21 eV.", "The gap of these bands, 0.42 eV, is well under HSE06's with spin–orbit coupling, 0.70, so their edges may be other states than the real ones, or have other shapes.", "The remaining notes are on the crystal's structure and ground state.", "Its volume ends 6% smaller than in the measured structure from which it began. The calculation leaves out thermal and zero-point expansion.", "In r²SCAN+rVV10, a gap as narrow as this crystal's is often half the real one, or less."], "on_the_method": {"known_error": "We have no test on crystals of molecules or on bands as narrow as its holes', whose masses depend strongly on the functional, and whose real carriers often hop as small polarons."}}, "run_times": {"this_property": ["r²SCAN+rVV10 single point with band energies, 5 runs (44 atoms, 48 k-points): from 23 s (bands at 61 k-points) to 46 s (bands at 320 k-points) on 16 vCPUs (AMD EPYC), summing to 3.2 min.", "BoltzTraP2, band interpolation and Boltzmann transport (44 atoms, 3 bands, 591 irreducible k-points): 4 s on 4 vCPUs (AMD EPYC).", "Together these used 51 vCPU-minutes."]}}